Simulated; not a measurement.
{"formula": "Ag2Au6In", "space_group": "C2/m", "property": "relaxed structure and formation energy", "method": {"name": "r²SCAN", "program": "dft", "known_error": "On alloys and other crystals with few anions or none in our tests, it missed measured formation enthalpies by 0.05 eV per atom and volumes by 1.5% on average. Its competing phases and elements may have used any of our builds. Put on one zero, their energies agreed within 0.13 meV per atom in nine of ten, but about one magnetic run in fifty ended in another state."}, "notes": ["A learned potential took the relaxation's first steps, and DFT finished it. No distortion of lower symmetry was looked for, except any that an order of spins or orbitals brings, so the crystal may be unstable against one.", "The values with spin–orbit coupling rest on a further run, with no atom moved. All the others leave it out.", "The hull is built from a list of measured and predicted phases of these elements, in the same method. Most of those were relaxed by a learned potential and then loosely by DFT, which in a few left the potential's cell as it was.", "In our tests the cohesive energies of 22 transition metals missed by 0.4 eV per atom on average, and a compound carries its elements' errors in proportion.", "The states at the Fermi level are averaged over about 0.1 eV.", "A label such as Au1 counts that element's sites, in the structure's order.", "The formation energy is relative to fcc Ag, fcc Au and tetragonal In.", "Our list of phases has no other structure of this formula, so none was compared."], "structure": {"cell": {"a": 9.14, "b": 4.199, "c": 8.751, "beta": 106.9}, "sites": [["Ag", "4i", 0.3255, 0, 0.7699], ["Au", "4i", 0.0042, 0, 0.3324], ["Au", "4i", 0.3368, 0, 0.1102], ["Au", "4i", 0.3363, 0, 0.4453], ["In", "2a", 0, 0, 0]], "relaxed_in": "r²SCAN", "before_relaxation": {"source": "a calculated one from the Alexandria database", "space_group": "C2/m", "cell": {"a": 9.262, "b": 4.185, "c": 8.907, "beta": 106.6}, "sites": [["Ag", "4i", 0.3264, 0, 0.7706], ["Au", "4i", 0.0035, 0, 0.3324], ["Au", "4i", 0.3361, 0, 0.1108], ["Au", "4i", 0.3357, 0, 0.4458], ["In", "2a", 0, 0, 0]]}}, "values": {"formation_energy_eV_per_atom": -0.092, "energy_above_hull_meV_per_atom": 19, "cohesive_energy_eV_per_atom": 3.28, "band_gap_eV": 0.0, "states_at_fermi_level_per_eV_per_atom": 0.27, "unenhanced_sommerfeld_coefficient_mJ_per_K2_per_mol_of_atoms": 0.63, "density_g_per_cm3": 15.63, "volume_Å3_per_atom": 17.85, "magnetic_order": "none", "formation_energy_with_spin_orbit_eV_per_atom": -0.089, "band_gap_with_spin_orbit_eV": 0.0, "states_at_fermi_level_with_spin_orbit_per_eV_per_atom": 0.28, "dimensions_of_bonding": 3, "is_polar": false, "nearest_neighbours_Å": {"Ag–Au": 2.87, "Au–Au": 2.87, "Au–In": 2.9}, "neighbours": {"Ag": "10 Au at 2.87 to 2.96 Å and 2 In at 3.02 Å [cuboctahedron]", "Au1": "3 Ag (1 at 2.88 and 2 at 2.91 Å), 1 In at 2.90 Å and 8 Au at 2.91 to 2.97 Å [cuboctahedron]", "Au2": "3 In (2 at 2.90 and 1 at 2.95 Å), 5 Au (1 at 2.93, 2 at 2.97 and 2 at 2.98 Å) and 4 Ag (2 at 2.94, 1 at 2.95 and 1 at 2.96 Å) [cuboctahedron]", "Au3": "9 Au at 2.87 to 2.95 Å and 3 Ag (1 at 2.87 and 2 at 2.92 Å) [cuboctahedron]", "In": "8 Au (6 at 2.90 and 2 at 2.95 Å) and 4 Ag at 3.02 Å [cuboctahedron]"}, "lowest_mixture_of_other_formulas": [{"formula": "AgAu3", "space_group": "Pm-3m", "share_of_atoms": 0.593, "formation_energy_eV_per_atom": -0.06, "structure_is_from": "the Materials Project"}, {"formula": "AuIn", "space_group": "Cmcm", "share_of_atoms": 0.222, "formation_energy_eV_per_atom": -0.28, "structure_is_from": "our own calculations"}, {"formula": "Ag2Au3", "space_group": "P4/m", "share_of_atoms": 0.185, "formation_energy_eV_per_atom": -0.071, "structure_is_from": "OQMD"}], "energy_above_that_mixture_meV_per_atom": 19}, "notes_on_the_results": {"notes": ["The relaxed crystal is itself among the listed phases, one from Alexandria.", "No lower state came from starting with parallel spins."]}, "run_times": {"relaxation_and_ground_state": ["The learned potential PET-MAD, first guess at the structure, which DFT may not use (9 atoms): 9 s on 4 vCPUs (AMD EPYC).", "r²SCAN single point, 4 runs (9 atoms): from 12 s (64 k-points, spin-polarised) to 20 s (200 k-points, spin-polarised, light settings) on 4 vCPUs (AMD EPYC), summing to 63 s.", "r²SCAN single point (9 atoms, 576 k-points): 10 s on 16 vCPUs (AMD EPYC).", "r²SCAN relaxation, 2 runs (9 atoms): 11 s (240 k-points, 7 steps) and 20 s (576 k-points, 5 steps) on 16 vCPUs (AMD EPYC).", "r²SCAN single point with band energies (9 atoms, 288 k-points, bands at 432 k-points): 22 s on 16 vCPUs (AMD EPYC).", "r²SCAN single point with density of states (9 atoms, 144 k-points, 1,152-point k-mesh for the density of states): 11 s on 16 vCPUs (AMD EPYC).", "r²SCAN+SOC single point with density of states (9 atoms, 144 k-points, 1,152-point k-mesh for the density of states): 51 s on 16 vCPUs (AMD EPYC).", "Together these used 38 vCPU-minutes."]}}